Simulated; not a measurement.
{"formula": "BaAg2SiTeS3", "space_group": "Cm", "property": "Bader charges", "method": {"name": "r²SCAN+rVV10, with Bader's analysis of the density", "program": "our DFT code", "known_error": "In our tests on over 100 crystals, our DFT code's and VASP's mean charges of an element differed by 0.01 e in the median, and by about 0.3 e at most, in perchlorates, where our DFT code's match a calculation with all the electrons."}, "notes": ["A Bader charge is not an oxidation state: in a salt it's usually smaller, and in an alloy it also counts how the atoms share the space.", "Our own script averages the atoms' charges, and gives any maximum of the density on a bond between two like atoms of a non-metal or metalloid to those atoms.", "The values leave out spin–orbit coupling.", "The remaining notes are on the crystal's structure and ground state.", "r²SCAN+rVV10 puts Cu's and Ag's filled d levels too high, so such a compound's gap is typically 0.6 to 1.1 eV too narrow, and can close."], "values": {"mean_charges_e": {"Ag": 0.33, "Ba": 1.5, "Si": 2.37, "Te": -0.73, "S": -1.27}, "mean_basin_volumes_Å3": {"Ag": 22.3, "Ba": 26.8, "Si": 7.4, "Te": 35.8, "S": 27.9}}, "structure": {"cell": {"a": 8.259, "b": 9.503, "c": 6.393, "beta": 127.74}, "sites": [["Ag", "4b", 0, 0.2384, 0], ["Ba", "2a", 0.4866, 0, 0.4561], ["Si", "2a", 0.0443, 0, 0.5318], ["Te", "2a", 0.6852, 0, 0.1067], ["S", "2a", 0.0478, 0, 0.8669], ["S", "4b", 0.1769, 0.1863, 0.5141]], "relaxed_in": "r²SCAN+rVV10", "starting_structure": "a calculated one from the Open Quantum Materials Database"}, "ground_state": {"method": "r²SCAN+rVV10", "program": "our DFT code", "energy_above_hull_meV_per_atom": 87, "magnetic_order": "none"}, "run_times": {"this_property": ["Our DFT code, r²SCAN+rVV10 single point with Bader charges (8 atoms, 192 k-points): 45 s on 4 vCPUs (Intel Xeon)."]}}